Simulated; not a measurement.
{"series": "A radical breaks one of a surface atom's bonds (the etchant: H; the surface: Ge(111), with one H on each top Ge atom; the site: 1; the bond: to *Ge (a back bond); the atom's bonds to the solid: 1; the atom that the radical attacks: the reacting one; the added atom: Ge)", "what_changes": "the atom's end groups", "about": "These values are gathered from the members' own records, and the series may have further members that aren't given here. A pair of members is compared in the methods that have both. The methods disagree on it if two put it in opposite orders, each by more than any stated margin, and it's otherwise too close to tell if one is within that margin. Signs are counted likewise. A percentage is null where the mean size is within the margin. Agreement between methods doesn't show that they're right.", "quantities": [{"quantity": "the barrier from the lowest earlier minimum on the surface to the saddle, in eV", "methods_and_checks": [{"for": ["(OH)₃", "Br₃", "Cl₃", "F₃", "H(OH)₂", "HF₂", "H₂(OH)", "H₂Cl", "H₂F", "H₃"], "about": "Plane-wave PAW DFT on slabs in the DFT code, with no zero-point terms. A learned potential proposed the structures, r²SCAN+rVV10 converged them, and any other method is a single point on those. For five abstractions of H from silanes and germane by H or Br atoms in the gas, whose measured activation energies are 0.03 to 0.22 eV, r²SCAN+rVV10 and HSE06-D3(BJ) gave no barrier, and CCSD(T) on r²SCAN+rVV10's paths was 67% too low, so all missed our mark. The highest step of one atom's removal didn't predict the measured activation energies of eight whole etches of Si and SiO₂, and missed our mark. Three of those, all by halogens or their atoms, had a stage for which no path to a stable product was found, and the other five were off by 0.8 eV on average (about 80%). RPBE has no dispersion term, so can put a state that dispersion binds, as it does a large adsorbed molecule, far too high. The methods' agreement is therefore also counted without it. A value “on a cluster” is a hybrid's on the slab, corrected to the named method on a cluster that is cut from it, and so isn't independent of that hybrid's."}, {"for": ["HCl₂"], "about": "Plane-wave PAW DFT on slabs in the DFT code, with no zero-point terms. A learned potential proposed the structures, r²SCAN+rVV10 converged them, and any other method is a single point on those. For five abstractions of H from silanes and germane by H or Br atoms in the gas, whose measured activation energies are 0.03 to 0.22 eV, r²SCAN+rVV10 and HSE06-D3(BJ) gave no barrier, and CCSD(T) on r²SCAN+rVV10's paths was 67% too low, so all missed our mark. The highest step of one atom's removal didn't predict the measured activation energies of eight whole etches of Si and SiO₂, and missed our mark. Three of those, all by halogens or their atoms, had a stage for which no path to a stable product was found, and the other five were off by 0.8 eV on average (about 80%). RPBE has no dispersion term, so can put a state that dispersion binds, as it does a large adsorbed molecule, far too high. The methods' agreement is therefore also counted without it."}], "members": [{"member": "(OH)₃", "note": "A path with no barrier was found. Its path was found by leading the etchant in along one line, and a free one may react elsewhere first."}, {"member": "Br₃", "note": "A path with no barrier was found. Its path was found by leading the etchant in along one line, and a free one may react elsewhere first."}, {"member": "Cl₃", "note": "Its own record lists a doubt. One of its states has partly filled levels, and so no true spin state.", "r²SCAN+rVV10": 0.27, "CCSD(T) on a cluster": 0.6, "HSE06-D3(BJ)": 0.41, "rev-vdW-DF2": 0.12, "RPBE": 0.29, "ωB97M-V on a cluster": 0.53}, {"member": "F₃", "note": "A path with no barrier was found. Its path was found by leading the etchant in along one line, and a free one may react elsewhere first."}, {"member": "H(OH)₂", "note": "A path with no barrier was found. Its path was found by leading the etchant in along one line, and a free one may react elsewhere first."}, {"member": "HCl₂", "note": "No path was found. One of its states has partly filled levels, and so no true spin state. In r²SCAN+rVV10 a rough line to a product, with no converged saddle, rose by 0.08 eV."}, {"member": "HF₂", "note": "A path with no barrier was found. Its path was found by leading the etchant in along one line, and a free one may react elsewhere first."}, {"member": "H₂(OH)", "note": "A path with no barrier was found."}, {"member": "H₂Cl", "note": "Its own record lists a doubt. ", "r²SCAN+rVV10": 0.06, "CCSD(T) on a cluster": 0.3, "HSE06-D3(BJ)": 0.18, "rev-vdW-DF2": 0.01, "RPBE": 0.14, "ωB97M-V on a cluster": 0.27}, {"member": "H₂F", "note": "Its own record lists a doubt. ", "r²SCAN+rVV10": 0.04, "CCSD(T) on a cluster": 0.3, "HSE06-D3(BJ)": 0.18, "rev-vdW-DF2": 0.0, "RPBE": 0.13, "ωB97M-V on a cluster": 0.27}, {"member": "H₃", "note": "A path with no barrier was found."}], "agreement": {"margin": 0.03, "all methods but CCSD(T) on a cluster and RPBE and ωB97M-V on a cluster": {"on_each_member's_sign": {"agree": 1, "disagree": 0, "too_close_to_tell": 2}, "on_each_pair's_order": {"agree": 2, "disagree": 0, "too_close_to_tell": 1}}, "all methods": {"on_each_member's_sign": {"agree": 1, "disagree": 0, "too_close_to_tell": 2}, "on_each_pair's_order": {"agree": 2, "disagree": 0, "too_close_to_tell": 1}}, "HSE06-D3(BJ) against r²SCAN+rVV10": {"on_each_member's_sign": {"agree": 3, "disagree": 0}, "on_each_pair's_order": {"agree": 2, "disagree": 0, "too_close_to_tell": 1}, "mean_difference": 0.133, "mean_absolute_difference_as_percent_of_the_mean_size": 108.1, "mean_absolute_difference_in_changes_between_members_as_percent_of_their_mean_size": 8.7}, "rev-vdW-DF2 against r²SCAN+rVV10": {"on_each_member's_sign": {"agree": 1, "disagree": 0, "too_close_to_tell": 2}, "on_each_pair's_order": {"agree": 2, "disagree": 0, "too_close_to_tell": 1}, "mean_difference": -0.08, "mean_absolute_difference_as_percent_of_the_mean_size": 64.9, "mean_absolute_difference_in_changes_between_members_as_percent_of_their_mean_size": 47.8}, "CCSD(T) on a cluster against r²SCAN+rVV10": {"on_each_member's_sign": {"agree": 3, "disagree": 0}, "on_each_pair's_order": {"agree": 2, "disagree": 0, "too_close_to_tell": 1}, "mean_difference": 0.277, "mean_absolute_difference_as_percent_of_the_mean_size": 224.3, "mean_absolute_difference_in_changes_between_members_as_percent_of_their_mean_size": 39.1}, "RPBE against r²SCAN+rVV10": {"on_each_member's_sign": {"agree": 3, "disagree": 0}, "on_each_pair's_order": {"agree": 2, "disagree": 0, "too_close_to_tell": 1}, "mean_difference": 0.0633, "mean_absolute_difference_as_percent_of_the_mean_size": 51.4, "mean_absolute_difference_in_changes_between_members_as_percent_of_their_mean_size": 30.4}, "ωB97M-V on a cluster against r²SCAN+rVV10": {"on_each_member's_sign": {"agree": 3, "disagree": 0}, "on_each_pair's_order": {"agree": 2, "disagree": 0, "too_close_to_tell": 1}, "mean_difference": 0.233, "mean_absolute_difference_as_percent_of_the_mean_size": 189.2, "mean_absolute_difference_in_changes_between_members_as_percent_of_their_mean_size": 21.7}}}, {"quantity": "the largest rise on the whole way from the reactants to the products, any desorption included, in eV", "methods_and_checks": [{"for": ["(OH)₃", "Br₃", "Cl₃", "F₃", "H(OH)₂", "HF₂", "H₂(OH)", "H₂Cl", "H₂F", "H₃"], "about": "Plane-wave PAW DFT on slabs in the DFT code, with no zero-point terms. A learned potential proposed the structures, r²SCAN+rVV10 converged them, and any other method is a single point on those. For five abstractions of H from silanes and germane by H or Br atoms in the gas, whose measured activation energies are 0.03 to 0.22 eV, r²SCAN+rVV10 and HSE06-D3(BJ) gave no barrier, and CCSD(T) on r²SCAN+rVV10's paths was 67% too low, so all missed our mark. The highest step of one atom's removal didn't predict the measured activation energies of eight whole etches of Si and SiO₂, and missed our mark. Three of those, all by halogens or their atoms, had a stage for which no path to a stable product was found, and the other five were off by 0.8 eV on average (about 80%). RPBE has no dispersion term, so can put a state that dispersion binds, as it does a large adsorbed molecule, far too high. The methods' agreement is therefore also counted without it. A value “on a cluster” is a hybrid's on the slab, corrected to the named method on a cluster that is cut from it, and so isn't independent of that hybrid's."}, {"for": ["HCl₂"], "about": "Plane-wave PAW DFT on slabs in the DFT code, with no zero-point terms. A learned potential proposed the structures, r²SCAN+rVV10 converged them, and any other method is a single point on those. For five abstractions of H from silanes and germane by H or Br atoms in the gas, whose measured activation energies are 0.03 to 0.22 eV, r²SCAN+rVV10 and HSE06-D3(BJ) gave no barrier, and CCSD(T) on r²SCAN+rVV10's paths was 67% too low, so all missed our mark. The highest step of one atom's removal didn't predict the measured activation energies of eight whole etches of Si and SiO₂, and missed our mark. Three of those, all by halogens or their atoms, had a stage for which no path to a stable product was found, and the other five were off by 0.8 eV on average (about 80%). RPBE has no dispersion term, so can put a state that dispersion binds, as it does a large adsorbed molecule, far too high. The methods' agreement is therefore also counted without it."}], "members": [{"member": "(OH)₃", "note": "No saddle was found. Its own record lists a doubt. Its path was found by leading the etchant in along one line, and a free one may react elsewhere first.", "r²SCAN+rVV10": 0.35, "CCSD(T) on a cluster": 0.37, "HSE06-D3(BJ)": 0.41, "rev-vdW-DF2": 0.3, "RPBE": 0.0, "ωB97M-V on a cluster": 0.39}, {"member": "Br₃", "note": "No saddle was found. Its own record lists a doubt. Its path was found by leading the etchant in along one line, and a free one may react elsewhere first.", "r²SCAN+rVV10": 0.39, "HSE06-D3(BJ)": 0.62, "rev-vdW-DF2": 0.37, "RPBE": 0.0, "ωB97M-V on a cluster": 0.55}, {"member": "Cl₃", "note": "Its own record lists a doubt. One of its states has partly filled levels, and so no true spin state.", "r²SCAN+rVV10": 0.32, "HSE06-D3(BJ)": 0.48, "rev-vdW-DF2": 0.27, "RPBE": 0.36}, {"member": "F₃", "note": "No saddle was found. Its own record lists a doubt. Its path was found by leading the etchant in along one line, and a free one may react elsewhere first.", "r²SCAN+rVV10": 0.29, "CCSD(T) on a cluster": 0.26, "HSE06-D3(BJ)": 0.33, "rev-vdW-DF2": 0.23, "RPBE": 0.0, "ωB97M-V on a cluster": 0.3}, {"member": "H(OH)₂", "note": "No saddle was found. Its own record lists a doubt. Its path was found by leading the etchant in along one line, and a free one may react elsewhere first.", "r²SCAN+rVV10": 0.35, "CCSD(T) on a cluster": 0.36, "HSE06-D3(BJ)": 0.41, "rev-vdW-DF2": 0.31, "RPBE": 0.0, "ωB97M-V on a cluster": 0.38}, {"member": "HCl₂", "note": "No path was found. One of its states has partly filled levels, and so no true spin state. In r²SCAN+rVV10 a rough line to a product, with no converged saddle, rose by 0.08 eV, before any desorption."}, {"member": "HF₂", "note": "No saddle was found. Its own record lists a doubt. Its path was found by leading the etchant in along one line, and a free one may react elsewhere first.", "r²SCAN+rVV10": 0.27, "CCSD(T) on a cluster": 0.27, "HSE06-D3(BJ)": 0.33, "rev-vdW-DF2": 0.22, "RPBE": 0.0, "ωB97M-V on a cluster": 0.29}, {"member": "H₂(OH)", "note": "No saddle was found. Its own record lists a doubt.", "r²SCAN+rVV10": 0.26, "CCSD(T) on a cluster": 0.3, "HSE06-D3(BJ)": 0.35, "rev-vdW-DF2": 0.23, "RPBE": 0.04, "ωB97M-V on a cluster": 0.3}, {"member": "H₂Cl", "note": "Its own record lists a doubt.", "r²SCAN+rVV10": 0.26, "CCSD(T) on a cluster": 0.34, "HSE06-D3(BJ)": 0.4, "rev-vdW-DF2": 0.26, "RPBE": 0.18, "ωB97M-V on a cluster": 0.36}, {"member": "H₂F", "note": "Its own record lists a doubt.", "r²SCAN+rVV10": 0.24, "CCSD(T) on a cluster": 0.3, "HSE06-D3(BJ)": 0.3, "rev-vdW-DF2": 0.21, "RPBE": 0.17, "ωB97M-V on a cluster": 0.31}, {"member": "H₃", "note": "No saddle was found. Its own record lists a doubt.", "r²SCAN+rVV10": 0.17, "CCSD(T) on a cluster": 0.23, "HSE06-D3(BJ)": 0.28, "rev-vdW-DF2": 0.17, "RPBE": 0.0, "ωB97M-V on a cluster": 0.24}], "agreement": {"margin": 0.03, "all methods but CCSD(T) on a cluster and RPBE and ωB97M-V on a cluster": {"on_each_member's_sign": {"agree": 10, "disagree": 0}, "on_each_pair's_order": {"agree": 27, "disagree": 1, "too_close_to_tell": 17}}, "all methods": {"on_each_member's_sign": {"agree": 4, "disagree": 0, "too_close_to_tell": 6}, "on_each_pair's_order": {"agree": 6, "disagree": 13, "too_close_to_tell": 26}}, "HSE06-D3(BJ) against r²SCAN+rVV10": {"on_each_member's_sign": {"agree": 10, "disagree": 0}, "on_each_pair's_order": {"agree": 28, "disagree": 0, "too_close_to_tell": 17}, "mean_difference": 0.101, "mean_absolute_difference_as_percent_of_the_mean_size": 34.8, "mean_absolute_difference_in_changes_between_members_as_percent_of_their_mean_size": 87.9}, "rev-vdW-DF2 against r²SCAN+rVV10": {"on_each_member's_sign": {"agree": 10, "disagree": 0}, "on_each_pair's_order": {"agree": 30, "disagree": 0, "too_close_to_tell": 15}, "mean_difference": -0.033, "mean_absolute_difference_as_percent_of_the_mean_size": 11.4, "mean_absolute_difference_in_changes_between_members_as_percent_of_their_mean_size": 32.6}, "RPBE against r²SCAN+rVV10": {"on_each_member's_sign": {"agree": 4, "disagree": 0, "too_close_to_tell": 6}, "on_each_pair's_order": {"agree": 8, "disagree": 11, "too_close_to_tell": 26}, "mean_difference": -0.215, "mean_absolute_difference_as_percent_of_the_mean_size": 76.9, "mean_absolute_difference_in_changes_between_members_as_percent_of_their_mean_size": 223.2}, "ωB97M-V on a cluster against r²SCAN+rVV10": {"on_each_member's_sign": {"agree": 9, "disagree": 0}, "on_each_pair's_order": {"agree": 23, "disagree": 0, "too_close_to_tell": 13}, "mean_difference": 0.06, "mean_absolute_difference_as_percent_of_the_mean_size": 20.9, "mean_absolute_difference_in_changes_between_members_as_percent_of_their_mean_size": 66.9}, "CCSD(T) on a cluster against r²SCAN+rVV10": {"on_each_member's_sign": {"agree": 8, "disagree": 0}, "on_each_pair's_order": {"agree": 14, "disagree": 1, "too_close_to_tell": 13}, "mean_difference": 0.03, "mean_absolute_difference_as_percent_of_the_mean_size": 13.7, "mean_absolute_difference_in_changes_between_members_as_percent_of_their_mean_size": 64.9}}}, {"quantity": "the saddle's energy from the gas, in eV", "methods_and_checks": [{"for": ["(OH)₃", "Br₃", "Cl₃", "F₃", "H(OH)₂", "HF₂", "H₂(OH)", "H₂Cl", "H₂F", "H₃"], "about": "Plane-wave PAW DFT on slabs in the DFT code, with no zero-point terms. A learned potential proposed the structures, r²SCAN+rVV10 converged them, and any other method is a single point on those. For five abstractions of H from silanes and germane by H or Br atoms in the gas, whose measured activation energies are 0.03 to 0.22 eV, r²SCAN+rVV10 and HSE06-D3(BJ) gave no barrier, and CCSD(T) on r²SCAN+rVV10's paths was 67% too low, so all missed our mark. The highest step of one atom's removal didn't predict the measured activation energies of eight whole etches of Si and SiO₂, and missed our mark. Three of those, all by halogens or their atoms, had a stage for which no path to a stable product was found, and the other five were off by 0.8 eV on average (about 80%). RPBE has no dispersion term, so can put a state that dispersion binds, as it does a large adsorbed molecule, far too high. The methods' agreement is therefore also counted without it. A value “on a cluster” is a hybrid's on the slab, corrected to the named method on a cluster that is cut from it, and so isn't independent of that hybrid's."}, {"for": ["HCl₂"], "about": "Plane-wave PAW DFT on slabs in the DFT code, with no zero-point terms. A learned potential proposed the structures, r²SCAN+rVV10 converged them, and any other method is a single point on those. For five abstractions of H from silanes and germane by H or Br atoms in the gas, whose measured activation energies are 0.03 to 0.22 eV, r²SCAN+rVV10 and HSE06-D3(BJ) gave no barrier, and CCSD(T) on r²SCAN+rVV10's paths was 67% too low, so all missed our mark. The highest step of one atom's removal didn't predict the measured activation energies of eight whole etches of Si and SiO₂, and missed our mark. Three of those, all by halogens or their atoms, had a stage for which no path to a stable product was found, and the other five were off by 0.8 eV on average (about 80%). RPBE has no dispersion term, so can put a state that dispersion binds, as it does a large adsorbed molecule, far too high. The methods' agreement is therefore also counted without it."}], "members": [{"member": "(OH)₃", "note": "A path with no barrier was found. Its path was found by leading the etchant in along one line, and a free one may react elsewhere first."}, {"member": "Br₃", "note": "A path with no barrier was found. Its path was found by leading the etchant in along one line, and a free one may react elsewhere first."}, {"member": "Cl₃", "note": "Its own record lists a doubt. One of its states has partly filled levels, and so no true spin state.", "r²SCAN+rVV10": 0.22, "CCSD(T) on a cluster": 0.6, "HSE06-D3(BJ)": 0.4, "rev-vdW-DF2": 0.04, "RPBE": 0.36, "ωB97M-V on a cluster": 0.57}, {"member": "F₃", "note": "A path with no barrier was found. Its path was found by leading the etchant in along one line, and a free one may react elsewhere first."}, {"member": "H(OH)₂", "note": "A path with no barrier was found. Its path was found by leading the etchant in along one line, and a free one may react elsewhere first."}, {"member": "HCl₂", "note": "No path was found. One of its states has partly filled levels, and so no true spin state. In r²SCAN+rVV10 a rough line to a product, with no converged saddle, had its top at +0.01 eV."}, {"member": "HF₂", "note": "A path with no barrier was found. Its path was found by leading the etchant in along one line, and a free one may react elsewhere first."}, {"member": "H₂(OH)", "note": "A path with no barrier was found."}, {"member": "H₂Cl", "note": "Its own record lists a doubt.", "r²SCAN+rVV10": 0.01, "CCSD(T) on a cluster": 0.29, "HSE06-D3(BJ)": 0.17, "rev-vdW-DF2": -0.04, "RPBE": 0.18, "ωB97M-V on a cluster": 0.31}, {"member": "H₂F", "note": "Its own record lists a doubt.", "r²SCAN+rVV10": 0.0, "CCSD(T) on a cluster": 0.3, "HSE06-D3(BJ)": 0.17, "rev-vdW-DF2": -0.04, "RPBE": 0.17, "ωB97M-V on a cluster": 0.31}, {"member": "H₃", "note": "A path with no barrier was found."}], "agreement": {"margin": 0.03, "all methods but CCSD(T) on a cluster and RPBE and ωB97M-V on a cluster": {"on_each_member's_sign": {"agree": 1, "disagree": 2}, "on_each_pair's_order": {"agree": 2, "disagree": 0, "too_close_to_tell": 1}}, "all methods": {"on_each_member's_sign": {"agree": 1, "disagree": 2}, "on_each_pair's_order": {"agree": 2, "disagree": 0, "too_close_to_tell": 1}}, "HSE06-D3(BJ) against r²SCAN+rVV10": {"on_each_member's_sign": {"agree": 1, "disagree": 0, "too_close_to_tell": 2}, "on_each_pair's_order": {"agree": 2, "disagree": 0, "too_close_to_tell": 1}, "mean_difference": 0.17, "mean_absolute_difference_as_percent_of_the_mean_size": 221.7, "mean_absolute_difference_in_changes_between_members_as_percent_of_their_mean_size": 9.1}, "rev-vdW-DF2 against r²SCAN+rVV10": {"on_each_member's_sign": {"agree": 1, "disagree": 0, "too_close_to_tell": 2}, "on_each_pair's_order": {"agree": 2, "disagree": 0, "too_close_to_tell": 1}, "mean_difference": -0.09, "mean_absolute_difference_as_percent_of_the_mean_size": 117.4, "mean_absolute_difference_in_changes_between_members_as_percent_of_their_mean_size": 63.6}, "CCSD(T) on a cluster against r²SCAN+rVV10": {"on_each_member's_sign": {"agree": 1, "disagree": 0, "too_close_to_tell": 2}, "on_each_pair's_order": {"agree": 2, "disagree": 0, "too_close_to_tell": 1}, "mean_difference": 0.32, "mean_absolute_difference_as_percent_of_the_mean_size": 417.4, "mean_absolute_difference_in_changes_between_members_as_percent_of_their_mean_size": 45.5}, "RPBE against r²SCAN+rVV10": {"on_each_member's_sign": {"agree": 1, "disagree": 0, "too_close_to_tell": 2}, "on_each_pair's_order": {"agree": 2, "disagree": 0, "too_close_to_tell": 1}, "mean_difference": 0.16, "mean_absolute_difference_as_percent_of_the_mean_size": 208.7, "mean_absolute_difference_in_changes_between_members_as_percent_of_their_mean_size": 13.6}, "ωB97M-V on a cluster against r²SCAN+rVV10": {"on_each_member's_sign": {"agree": 1, "disagree": 0, "too_close_to_tell": 2}, "on_each_pair's_order": {"agree": 2, "disagree": 0, "too_close_to_tell": 1}, "mean_difference": 0.32, "mean_absolute_difference_as_percent_of_the_mean_size": 417.4, "mean_absolute_difference_in_changes_between_members_as_percent_of_their_mean_size": 22.7}}}, {"quantity": "the reaction energy, in eV", "methods_and_checks": [{"for": ["(OH)₃", "Br₃", "Cl₃", "F₃", "H(OH)₂", "HF₂", "H₂(OH)", "H₂Cl", "H₂F", "H₃"], "about": "Plane-wave PAW DFT on slabs in the DFT code, with no zero-point terms. A learned potential proposed the structures, r²SCAN+rVV10 converged them, and any other method is a single point on those. For five abstractions of H from silanes and germane by H or Br atoms in the gas, whose measured activation energies are 0.03 to 0.22 eV, r²SCAN+rVV10 and HSE06-D3(BJ) gave no barrier, and CCSD(T) on r²SCAN+rVV10's paths was 67% too low, so all missed our mark. The highest step of one atom's removal didn't predict the measured activation energies of eight whole etches of Si and SiO₂, and missed our mark. Three of those, all by halogens or their atoms, had a stage for which no path to a stable product was found, and the other five were off by 0.8 eV on average (about 80%). RPBE has no dispersion term, so can put a state that dispersion binds, as it does a large adsorbed molecule, far too high. The methods' agreement is therefore also counted without it. A value “on a cluster” is a hybrid's on the slab, corrected to the named method on a cluster that is cut from it, and so isn't independent of that hybrid's."}, {"for": ["HCl₂"], "about": "Plane-wave PAW DFT on slabs in the DFT code, with no zero-point terms. A learned potential proposed the structures, r²SCAN+rVV10 converged them, and any other method is a single point on those. For five abstractions of H from silanes and germane by H or Br atoms in the gas, whose measured activation energies are 0.03 to 0.22 eV, r²SCAN+rVV10 and HSE06-D3(BJ) gave no barrier, and CCSD(T) on r²SCAN+rVV10's paths was 67% too low, so all missed our mark. The highest step of one atom's removal didn't predict the measured activation energies of eight whole etches of Si and SiO₂, and missed our mark. Three of those, all by halogens or their atoms, had a stage for which no path to a stable product was found, and the other five were off by 0.8 eV on average (about 80%). RPBE has no dispersion term, so can put a state that dispersion binds, as it does a large adsorbed molecule, far too high. The methods' agreement is therefore also counted without it."}], "members": [{"member": "(OH)₃", "note": "Its own record lists a doubt.", "r²SCAN+rVV10": -0.85, "CCSD(T) on a cluster": -0.76, "HSE06-D3(BJ)": -0.67, "rev-vdW-DF2": -1.0, "RPBE": -1.4, "ωB97M-V on a cluster": -0.8}, {"member": "Br₃", "note": "Its own record lists a doubt.", "r²SCAN+rVV10": -0.59, "HSE06-D3(BJ)": -0.22, "rev-vdW-DF2": -0.71, "RPBE": -1.43, "ωB97M-V on a cluster": -0.42}, {"member": "Cl₃", "note": "Its own record lists a doubt. One of its states has partly filled levels, and so no true spin state. It's to the lowest product found. The path's own is -0.60 eV in r²SCAN+rVV10. r²SCAN+rVV10 chose that product, and in rev-vdW-DF2 and RPBE the record's other one is lower.", "r²SCAN+rVV10": -0.65, "CCSD(T) on a cluster": -0.48, "HSE06-D3(BJ)": -0.35, "rev-vdW-DF2": -0.76, "RPBE": -1.37, "ωB97M-V on a cluster": -0.52}, {"member": "F₃", "note": "Its own record lists a doubt.", "r²SCAN+rVV10": -0.77, "CCSD(T) on a cluster": -0.74, "HSE06-D3(BJ)": -0.61, "rev-vdW-DF2": -0.9, "RPBE": -1.15, "ωB97M-V on a cluster": -0.73}, {"member": "H(OH)₂", "note": "Its own record lists a doubt.", "r²SCAN+rVV10": -0.93, "CCSD(T) on a cluster": -0.83, "HSE06-D3(BJ)": -0.74, "rev-vdW-DF2": -1.08, "RPBE": -1.44, "ωB97M-V on a cluster": -0.88}, {"member": "HCl₂", "note": "Its own record lists a doubt. One of its states has partly filled levels, and so no true spin state. It's to the lowest product found. The first search's product gives -0.78 eV in r²SCAN+rVV10. r²SCAN+rVV10 chose that product, and in rev-vdW-DF2 and RPBE the record's other one is lower.", "r²SCAN+rVV10": -0.83, "HSE06-D3(BJ)": -0.55, "rev-vdW-DF2": -0.96, "RPBE": -1.44}, {"member": "HF₂", "note": "Its own record lists a doubt.", "r²SCAN+rVV10": -0.92, "CCSD(T) on a cluster": -0.88, "HSE06-D3(BJ)": -0.76, "rev-vdW-DF2": -1.08, "RPBE": -1.35, "ωB97M-V on a cluster": -0.89}, {"member": "H₂(OH)", "note": "Its own record lists a doubt.", "r²SCAN+rVV10": -0.97, "CCSD(T) on a cluster": -0.86, "HSE06-D3(BJ)": -0.77, "rev-vdW-DF2": -1.13, "RPBE": -1.42, "ωB97M-V on a cluster": -0.92}, {"member": "H₂Cl", "note": "Its own record lists a doubt.", "r²SCAN+rVV10": -0.95, "CCSD(T) on a cluster": -0.8, "HSE06-D3(BJ)": -0.71, "rev-vdW-DF2": -1.1, "RPBE": -1.44, "ωB97M-V on a cluster": -0.86}, {"member": "H₂F", "note": "Its own record lists a doubt.", "r²SCAN+rVV10": -1.0, "CCSD(T) on a cluster": -0.92, "HSE06-D3(BJ)": -0.82, "rev-vdW-DF2": -1.17, "RPBE": -1.41, "ωB97M-V on a cluster": -0.96}, {"member": "H₃", "note": "Its own record lists a doubt.", "r²SCAN+rVV10": -1.04, "CCSD(T) on a cluster": -0.91, "HSE06-D3(BJ)": -0.83, "rev-vdW-DF2": -1.2, "RPBE": -1.41, "ωB97M-V on a cluster": -0.97}], "agreement": {"margin": 0.03, "all methods but CCSD(T) on a cluster and RPBE and ωB97M-V on a cluster": {"on_each_member's_sign": {"agree": 11, "disagree": 0}, "on_each_pair's_order": {"agree": 45, "disagree": 1, "too_close_to_tell": 9}}, "all methods": {"on_each_member's_sign": {"agree": 11, "disagree": 0}, "on_each_pair's_order": {"agree": 15, "disagree": 10, "too_close_to_tell": 30}}, "HSE06-D3(BJ) against r²SCAN+rVV10": {"on_each_member's_sign": {"agree": 11, "disagree": 0}, "on_each_pair's_order": {"agree": 45, "disagree": 1, "too_close_to_tell": 9}, "mean_difference": 0.225, "mean_absolute_difference_as_percent_of_the_mean_size": 26.0, "mean_absolute_difference_in_changes_between_members_as_percent_of_their_mean_size": 44.9}, "rev-vdW-DF2 against r²SCAN+rVV10": {"on_each_member's_sign": {"agree": 11, "disagree": 0}, "on_each_pair's_order": {"agree": 48, "disagree": 0, "too_close_to_tell": 7}, "mean_difference": -0.145, "mean_absolute_difference_as_percent_of_the_mean_size": 16.7, "mean_absolute_difference_in_changes_between_members_as_percent_of_their_mean_size": 13.3}, "RPBE against r²SCAN+rVV10": {"on_each_member's_sign": {"agree": 11, "disagree": 0}, "on_each_pair's_order": {"agree": 19, "disagree": 6, "too_close_to_tell": 30}, "mean_difference": -0.524, "mean_absolute_difference_as_percent_of_the_mean_size": 60.6, "mean_absolute_difference_in_changes_between_members_as_percent_of_their_mean_size": 100.9}, "ωB97M-V on a cluster against r²SCAN+rVV10": {"on_each_member's_sign": {"agree": 10, "disagree": 0}, "on_each_pair's_order": {"agree": 38, "disagree": 0, "too_close_to_tell": 7}, "mean_difference": 0.072, "mean_absolute_difference_as_percent_of_the_mean_size": 8.3, "mean_absolute_difference_in_changes_between_members_as_percent_of_their_mean_size": 28.2}, "CCSD(T) on a cluster against r²SCAN+rVV10": {"on_each_member's_sign": {"agree": 9, "disagree": 0}, "on_each_pair's_order": {"agree": 26, "disagree": 0, "too_close_to_tell": 10}, "mean_difference": 0.1, "mean_absolute_difference_as_percent_of_the_mean_size": 11.1, "mean_absolute_difference_in_changes_between_members_as_percent_of_their_mean_size": 40.1}}}, {"quantity": "the adsorption energy, in eV", "methods_and_checks": ["Plane-wave PAW DFT on slabs in the DFT code, with no zero-point terms. A learned potential proposed the structures, r²SCAN+rVV10 converged them, and any other method is a single point on those. For five abstractions of H from silanes and germane by H or Br atoms in the gas, whose measured activation energies are 0.03 to 0.22 eV, r²SCAN+rVV10 and HSE06-D3(BJ) gave no barrier, and CCSD(T) on r²SCAN+rVV10's paths was 67% too low, so all missed our mark. The highest step of one atom's removal didn't predict the measured activation energies of eight whole etches of Si and SiO₂, and missed our mark. Three of those, all by halogens or their atoms, had a stage for which no path to a stable product was found, and the other five were off by 0.8 eV on average (about 80%). RPBE has no dispersion term, so can put a state that dispersion binds, as it does a large adsorbed molecule, far too high. The methods' agreement is therefore also counted without it. A value “on a cluster” is a hybrid's on the slab, corrected to the named method on a cluster that is cut from it, and so isn't independent of that hybrid's."], "members": [{"member": "Cl₃", "note": "Its own record lists a doubt. One of its states has partly filled levels, and so no true spin state.", "r²SCAN+rVV10": -0.05, "CCSD(T) on a cluster": 0.0, "HSE06-D3(BJ)": -0.01, "rev-vdW-DF2": -0.04, "RPBE": 0.07, "ωB97M-V on a cluster": 0.05}, {"member": "H₂(OH)", "note": "Its own record lists a doubt.", "r²SCAN+rVV10": -0.05, "CCSD(T) on a cluster": 0.0, "HSE06-D3(BJ)": -0.01, "rev-vdW-DF2": -0.04, "RPBE": 0.04, "ωB97M-V on a cluster": 0.04}, {"member": "H₂Cl", "note": "Its own record lists a doubt.", "r²SCAN+rVV10": -0.05, "CCSD(T) on a cluster": 0.0, "HSE06-D3(BJ)": -0.01, "rev-vdW-DF2": -0.04, "RPBE": 0.04, "ωB97M-V on a cluster": 0.04}, {"member": "H₂F", "note": "Its own record lists a doubt.", "r²SCAN+rVV10": -0.04, "CCSD(T) on a cluster": 0.0, "HSE06-D3(BJ)": -0.01, "rev-vdW-DF2": -0.04, "RPBE": 0.03, "ωB97M-V on a cluster": 0.04}], "agreement": {"margin": 0.03, "all methods but CCSD(T) on a cluster and RPBE and ωB97M-V on a cluster": {"on_each_member's_sign": {"agree": 0, "disagree": 0, "too_close_to_tell": 4}, "on_each_pair's_order": {"agree": 0, "disagree": 0, "too_close_to_tell": 6}}, "all methods": {"on_each_member's_sign": {"agree": 0, "disagree": 4}, "on_each_pair's_order": {"agree": 0, "disagree": 0, "too_close_to_tell": 6}}, "HSE06-D3(BJ) against r²SCAN+rVV10": {"on_each_member's_sign": {"agree": 0, "disagree": 0, "too_close_to_tell": 4}, "on_each_pair's_order": {"agree": 0, "disagree": 0, "too_close_to_tell": 6}, "mean_difference": 0.0375, "mean_absolute_difference_as_percent_of_the_mean_size": 78.9, "mean_absolute_difference_in_changes_between_members_as_percent_of_their_mean_size": null}, "rev-vdW-DF2 against r²SCAN+rVV10": {"on_each_member's_sign": {"agree": 4, "disagree": 0}, "on_each_pair's_order": {"agree": 0, "disagree": 0, "too_close_to_tell": 6}, "mean_difference": 0.0075, "mean_absolute_difference_as_percent_of_the_mean_size": 15.8, "mean_absolute_difference_in_changes_between_members_as_percent_of_their_mean_size": null}, "CCSD(T) on a cluster against r²SCAN+rVV10": {"on_each_member's_sign": {"agree": 0, "disagree": 0, "too_close_to_tell": 4}, "on_each_pair's_order": {"agree": 0, "disagree": 0, "too_close_to_tell": 6}, "mean_difference": 0.0475, "mean_absolute_difference_as_percent_of_the_mean_size": 100.0, "mean_absolute_difference_in_changes_between_members_as_percent_of_their_mean_size": null}, "RPBE against r²SCAN+rVV10": {"on_each_member's_sign": {"agree": 0, "disagree": 3, "too_close_to_tell": 1}, "on_each_pair's_order": {"agree": 0, "disagree": 0, "too_close_to_tell": 6}, "mean_difference": 0.0925, "mean_absolute_difference_as_percent_of_the_mean_size": 194.7, "mean_absolute_difference_in_changes_between_members_as_percent_of_their_mean_size": null}, "ωB97M-V on a cluster against r²SCAN+rVV10": {"on_each_member's_sign": {"agree": 0, "disagree": 4}, "on_each_pair's_order": {"agree": 0, "disagree": 0, "too_close_to_tell": 6}, "mean_difference": 0.09, "mean_absolute_difference_as_percent_of_the_mean_size": 189.5, "mean_absolute_difference_in_changes_between_members_as_percent_of_their_mean_size": null}}}]}